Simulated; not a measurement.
{"material": "amorphous SiO₂/largely crystalline HfO₂ with an oxide layer of 50% Ge and 50% Sr", "family": "dipole layers between amorphous silica and largely crystalline hafnia", "design": {"dopant": "Ge", "codopant": "Sr", "share": 50}, "added_cations_1e14_per_cm2": {"Ge": 3.63, "Sr": 3.63}, "method": "Learned potentials made this structure. NEP89 quenched the two films, and PET-MAD relaxed them, and then, with every mass set to 25 u, melted the middle of the stack at 5000 K, held it at 3200 K for 4.5 ps, cooled it to 1400 K in 9 ps and then to 100 K, and relaxed it. r²SCAN at 500 eV (PAW, Γ point, dipole correction) then relaxed it for up to 12 steps, towards 0.12 eV/Å. Atoms tagged 0 stayed where the potentials put them, and those tagged 2 moved as one body. The undoped stacks' and crystalline oxides' values were calculated beforehand in the DFT code, with the same PAW files. A threshold shift is the vacuum step of a blank, which is the same stack with a layer of HfO₂, less this stack's.", "check_against_measurements": "This method missed its check: for six elements, differences between mean shifts were 0.32 V off, where 0.25 was allowed and predicting no change gives 0.44. That supports a large change's direction, and not its size. The other quantities are unchecked. No measured shift was compared for Ge. Measured with Sr alone, in other stacks: the most negative of five caps of unknown dose (Kirsch et al., Applied Physics Letters, 2008), whose shifts were 0.25 to 0.6 V in size (Sivasubramani et al., VLSI Symposium 2007).", "limits": "There is no silicon channel, gate metal or fixed charge, and the layer was put at the interface by hand. The potentials have no explicit long-range electrostatics. PET-MAD's energies favour large dipoles more than r²SCAN's do, so it probably exaggerates differences between layers. The slab's free faces can set its gap. The melt's height is fixed by an assumed volume for each oxide, which the added thickness mostly repeats.", "note": "This is one small glass. Its step scatters from glass to glass by 0.6 to 1.2 V, depending on the layer, so only the mean of many is a prediction. A state's shares are as the DFT code divides it among the atoms, and another division would give other shares.", "zero_of_the_shifts": "The blank only adds HfO₂ to HfO₂, which should shift nothing, yet its vacuum step lies 0.26 ± 0.05 V from that of the stack with no layer, for an unknown cause. So the zero of these shifts is unsure by about that much, and those from the blank were mostly more negative than the measured ones.", "threshold_shift_of_all_cells_V": {"mean": -0.64, "standard_error": 0.074, "cells": 128, "mean_from_the_stack_with_no_layer": -0.375}, "r2SCAN": {"vacuum_step_hafnia_less_silica_eV": -2.142, "slab_gap_eV": 3.267, "highest_filled_state_shares": {"Si": 0.04, "O": 0.95, "Hf": 0.0, "Ge": 0.0, "Sr": 0.01}, "lowest_empty_state_shares": {"Si": 0.01, "O": 0.55, "Hf": 0.21, "Ge": 0.21, "Sr": 0.03}, "threshold_shift_V": 0.277, "largest_force_left_eV_per_angstrom": 0.099, "dopants": {"Ge": {"effective_coordination_number": 3.93, "oxygen_bond_angstrom": 1.756, "share_of_its_oxygens_on_Si": 0.33, "share_of_its_oxygens_on_Hf": 0.53}, "Sr": {"effective_coordination_number": 5.4, "oxygen_bond_angstrom": 2.515, "share_of_its_oxygens_on_Si": 0.26, "share_of_its_oxygens_on_Hf": 0.63}}, "Si_O_Si_bridges": 44, "oxygens_on_one_Si": 8, "O_O_bonds": 0}, "structure_from_the_learned_potentials": {"cell_angstrom": [10.5, 10.5, 29.0], "elements": "Si O O O O Si O Si O O O O O O O O Si O O O O Si Si O Si Si Si Si O O O O O O O O O Si O O O Si Si O O O Si O Si Si Si Si O O Si O O O O O O O Si Si O O Si Si O Si O O O O O O O Hf O O O O O O Hf Hf Hf Hf Hf Hf Hf O O Hf Hf Hf Hf Hf Hf Hf Hf Hf Hf O O O O O Hf O O O Hf O O Hf O O O O O O O O O O O O O Hf O O Hf O O O O O Hf O O O O O O O Ge O Ge O O Sr O O Sr Ge Sr O O O O O Ge Sr", "tags": "00000110011001011111111110001000100000011011111001110100100101001111111022111212111212111222212111111221221221112122111222122212221122221112211211111111111111111111", "positions_angstrom": [[9.438, 1.567, 7.267], [3.667, 6.087, 7.426], [10.252, 8.343, 5.647], [7.912, 2.169, 7.42], [0.241, 3.894, 8.548], [9.75, 9.072, 11.771], [2.986, 9.19, 13.059], [0.986, 3.529, 7.175], [6.335, 0.138, 7.182], [6.926, 6.043, 11.542], [0.378, 8.721, 12.91], [3.45, 8.221, 8.95], [4.907, 9.695, 5.29], [0.765, 1.928, 11.024], [9.073, 8.654, 8.146], [0.241, 3.138, 13.43], [2.243, 5.697, 11.169], [6.936, 0.78, 11.296], [1.27, 5.849, 9.924], [4.205, 7.002, 13.828], [2.973, 7.093, 11.455], [6.161, 7.186, 10.681], [4.046, 3.475, 11.985], [1.468, 5.432, 12.608], [10.336, 5.058, 9.624], [6.342, 1.71, 7.537], [2.511, 9.424, 8.36], [1.383, 8.343, 5.85], [5.337, 2.531, 16.431], [2.467, 2.821, 7.297], [5.47, 8.047, 7.23], [5.261, 2.635, 6.721], [6.918, 3.418, 10.957], [9.355, 0.16, 6.486], [1.267, 4.969, 6.501], [10.402, 2.577, 6.411], [9.43, 6.233, 8.887], [3.481, 10.419, 5.702], [10.253, 1.352, 8.661], [1.845, 10.395, 9.468], [5.273, 6.513, 9.486], [2.72, 5.62, 6.18], [1.527, 9.676, 13.62], [9.673, 4.589, 10.962], [5.931, 1.828, 9.084], [5.262, 8.136, 11.683], [0.14, 1.777, 12.537], [7.583, 8.795, 5.901], [6.082, 9.27, 6.366], [6.146, 2.023, 10.654], [3.866, 7.895, 12.531], [8.854, 7.633, 9.388], [2.229, 6.995, 5.416], [10.098, 10.212, 10.711], [9.071, 9.065, 6.557], [2.196, 9.582, 5.131], [9.103, 1.376, 12.65], [1.453, 8.596, 7.456], [3.56, 4.339, 5.514], [7.323, 7.953, 9.851], [3.37, 10.364, 7.342], [9.639, 7.747, 10.856], [4.518, 7.212, 8.239], [3.714, 2.834, 6.2], [6.899, 0.582, 13.988], [7.683, 4.416, 13.409], [7.747, 0.45, 12.679], [6.748, 4.518, 12.143], [1.142, 0.68, 13.211], [0.533, 0.755, 9.918], [4.641, 2.158, 11.292], [3.457, 1.497, 5.27], [0.338, 9.82, 21.842], [3.843, 2.046, 22.05], [1.714, 4.624, 15.224], [9.165, 9.591, 16.215], [4.105, 1.021, 18.724], [7.341, 0.574, 23.431], [5.536, 3.404, 20.177], [7.337, 9.82, 21.844], [0.642, 5.772, 17.826], [5.615, 6.058, 20.079], [2.187, 3.379, 20.195], [5.589, 6.98, 23.862], [7.382, 4.957, 19.7], [3.841, 0.572, 23.43], [9.018, 2.24, 18.424], [7.542, 9.822, 19.699], [2.213, 7.227, 18.192], [2.089, 8.411, 22.327], [9.09, 3.164, 22.346], [9.088, 4.538, 23.816], [2.091, 1.724, 23.866], [0.13, 4.34, 16.411], [5.59, 8.41, 22.326], [0.346, 9.865, 19.68], [2.163, 2.109, 18.554], [5.64, 2.318, 18.444], [5.601, 7.382, 18.377], [3.869, 4.913, 19.809], [3.669, 9.851, 19.765], [7.339, 5.83, 23.441], [3.839, 5.831, 23.44], [5.587, 8.954, 20.143], [9.089, 6.979, 23.862], [5.588, 9.785, 23.794], [7.167, 8.706, 18.122], [2.087, 4.538, 23.815], [5.591, 3.162, 22.347], [3.939, 6.128, 18.173], [7.071, 0.905, 18.412], [3.785, 8.654, 18.223], [0.339, 5.83, 23.44], [4.484, 4.941, 15.636], [3.838, 4.57, 21.861], [0.34, 0.574, 23.43], [1.943, 0.608, 19.907], [0.669, 8.71, 17.897], [7.009, 5.981, 17.951], [0.338, 4.572, 21.86], [5.589, 4.539, 23.815], [7.34, 4.572, 21.86], [2.028, 8.578, 20.155], [0.34, 2.049, 22.051], [9.092, 9.783, 23.795], [2.088, 6.98, 23.86], [3.807, 3.58, 18.209], [3.84, 7.294, 22.045], [0.339, 7.293, 22.043], [9.09, 8.409, 22.327], [9.147, 5.903, 19.69], [9.082, 3.387, 20.174], [2.092, 3.163, 22.346], [9.091, 1.722, 23.868], [7.339, 7.293, 22.044], [7.342, 2.048, 22.052], [1.451, 9.646, 15.255], [9.234, 0.616, 19.666], [0.337, 4.843, 19.756], [5.592, 1.723, 23.869], [2.091, 9.785, 23.795], [2.081, 5.95, 19.91], [9.154, 8.656, 20.158], [3.835, 9.819, 21.842], [8.354, 9.401, 12.505], [7.364, 3.464, 18.274], [3.821, 3.484, 16.352], [5.197, 4.394, 12.63], [4.075, 6.725, 15.553], [3.094, 3.051, 13.244], [0.542, 0.742, 17.739], [7.19, 4.262, 15.732], [0.399, 3.29, 18.372], [2.528, 7.142, 16.192], [6.763, 9.996, 15.976], [1.721, 4.028, 13.626], [9.058, 7.248, 17.477], [5.439, 7.573, 16.256], [9.24, 2.847, 16.507], [9.343, 5.551, 15.667], [3.202, 4.403, 10.957], [2.418, 2.45, 16.478], [0.301, 9.92, 16.55], [9.48, 5.863, 12.892]]}, "structure_after_r2SCAN": {"cell_angstrom": [10.5, 10.5, 29.0], "elements": "Si O O O O Si O Si O O O O O O O O Si O O O O Si Si O Si Si Si Si O O O O O O O O O Si O O O Si Si O O O Si O Si Si Si Si O O Si O O O O O O O Si Si O O Si Si O Si O O O O O O O Hf O O O O O O Hf Hf Hf Hf Hf Hf Hf O O Hf Hf Hf Hf Hf Hf Hf Hf Hf Hf O O O O O Hf O O O Hf O O Hf O O O O O O O O O O O O O Hf O O Hf O O O O O Hf O O O O O O O Ge O Ge O O Sr O O Sr Ge Sr O O O O O Ge Sr", "tags": "00000110011001011111111110001000100000011011111001110100100101001111111022111212111212111222212111111221221221112122111222122212221122221112211211111111111111111111", "positions_angstrom": [[9.438, 1.567, 7.267], [3.667, 6.087, 7.426], [10.252, 8.343, 5.647], [7.912, 2.169, 7.42], [0.241, 3.894, 8.548], [9.819, 9.039, 11.769], [3.101, 9.109, 12.995], [0.986, 3.529, 7.175], [6.335, 0.138, 7.182], [6.988, 5.996, 11.463], [0.481, 8.647, 12.861], [3.45, 8.221, 8.95], [4.907, 9.695, 5.29], [0.805, 1.903, 11.034], [9.073, 8.654, 8.146], [0.371, 3.059, 13.468], [2.316, 5.62, 11.135], [7.042, 0.726, 11.317], [1.311, 5.825, 9.923], [4.327, 6.902, 13.789], [3.092, 6.986, 11.428], [6.208, 7.151, 10.644], [4.14, 3.406, 11.928], [1.567, 5.354, 12.592], [10.356, 5.065, 9.619], [6.342, 1.71, 7.537], [2.511, 9.424, 8.36], [1.383, 8.343, 5.85], [5.58, 2.334, 16.367], [2.467, 2.821, 7.297], [5.47, 8.047, 7.23], [5.261, 2.635, 6.721], [7.023, 3.348, 10.944], [9.355, 0.16, 6.486], [1.267, 4.969, 6.501], [10.402, 2.577, 6.411], [9.43, 6.233, 8.887], [3.481, 10.419, 5.702], [10.253, 1.352, 8.661], [1.852, 10.396, 9.467], [5.289, 6.499, 9.468], [2.72, 5.62, 6.18], [1.649, 9.583, 13.562], [9.715, 4.594, 10.968], [5.974, 1.785, 9.094], [5.357, 8.099, 11.677], [0.231, 1.711, 12.559], [7.583, 8.795, 5.901], [6.082, 9.27, 6.366], [6.245, 1.956, 10.653], [3.97, 7.803, 12.501], [8.87, 7.634, 9.38], [2.229, 6.995, 5.416], [10.126, 10.2, 10.723], [9.071, 9.065, 6.557], [2.196, 9.582, 5.131], [9.19, 1.345, 12.707], [1.453, 8.596, 7.456], [3.56, 4.339, 5.514], [7.344, 7.956, 9.832], [3.37, 10.364, 7.342], [9.66, 7.732, 10.844], [4.518, 7.212, 8.239], [3.714, 2.834, 6.2], [7.013, 0.54, 14.033], [7.767, 4.418, 13.358], [7.842, 0.413, 12.709], [6.835, 4.488, 12.085], [1.236, 0.594, 13.199], [0.541, 0.752, 9.911], [4.747, 2.073, 11.293], [3.457, 1.497, 5.27], [0.612, 9.565, 21.788], [4.116, 1.791, 21.996], [1.955, 4.465, 15.208], [9.396, 9.32, 16.164], [4.37, 0.789, 18.68], [7.615, 0.318, 23.376], [5.8, 3.145, 20.114], [7.611, 9.564, 21.789], [0.892, 5.532, 17.79], [5.88, 5.808, 20.034], [2.463, 3.118, 20.141], [5.863, 6.725, 23.807], [7.634, 4.69, 19.641], [4.114, 0.317, 23.375], [9.284, 1.982, 18.366], [7.801, 9.564, 19.637], [2.462, 6.986, 18.163], [2.363, 8.156, 22.272], [9.364, 2.909, 22.292], [9.362, 4.283, 23.761], [2.365, 1.468, 23.812], [0.377, 4.103, 16.369], [5.864, 8.155, 22.272], [0.606, 9.614, 19.63], [2.427, 1.862, 18.487], [5.901, 2.08, 18.358], [5.858, 7.121, 18.328], [4.127, 4.662, 19.759], [3.936, 9.613, 19.707], [7.613, 5.575, 23.386], [4.113, 5.576, 23.386], [5.854, 8.699, 20.098], [9.363, 6.724, 23.807], [5.862, 9.53, 23.739], [7.428, 8.446, 18.07], [2.361, 4.283, 23.761], [5.864, 2.907, 22.293], [4.187, 5.888, 18.14], [7.314, 0.65, 18.365], [4.048, 8.418, 18.18], [0.613, 5.574, 23.385], [4.701, 4.736, 15.555], [4.111, 4.315, 21.807], [0.614, 0.318, 23.375], [2.199, 0.36, 19.83], [0.92, 8.476, 17.843], [7.261, 5.72, 17.901], [0.612, 4.316, 21.806], [5.863, 4.283, 23.76], [7.614, 4.317, 21.806], [2.294, 8.333, 20.104], [0.614, 1.794, 21.996], [9.366, 9.528, 23.74], [2.362, 6.724, 23.805], [4.055, 3.35, 18.142], [4.114, 7.039, 21.99], [0.612, 7.038, 21.988], [9.364, 8.154, 22.272], [9.4, 5.629, 19.634], [9.352, 3.117, 20.126], [2.365, 2.907, 22.292], [9.364, 1.467, 23.814], [7.613, 7.038, 21.989], [7.615, 1.793, 21.998], [1.653, 9.482, 15.191], [9.493, 0.352, 19.597], [0.602, 4.587, 19.705], [5.866, 1.468, 23.814], [2.364, 9.53, 23.74], [2.34, 5.696, 19.879], [9.418, 8.404, 20.106], [4.109, 9.564, 21.787], [8.453, 9.365, 12.56], [7.632, 3.204, 18.21], [4.065, 3.276, 16.282], [5.276, 4.353, 12.552], [4.289, 6.516, 15.495], [3.202, 2.949, 13.18], [0.777, 0.513, 17.676], [7.467, 3.953, 15.644], [0.663, 3.047, 18.322], [2.764, 6.933, 16.178], [6.981, 9.699, 15.895], [1.862, 3.948, 13.585], [9.311, 6.99, 17.434], [5.674, 7.32, 16.212], [9.509, 2.591, 16.457], [9.593, 5.308, 15.623], [3.252, 4.308, 10.905], [2.672, 2.229, 16.411], [0.522, 9.687, 16.504], [9.589, 5.84, 12.896]]}, "run_times": ["melt and quench of 2 cells with the learned potential PET-MAD, 64 runs (164 atoms): 3,518 to 6,139 s each on 4 vCPUs (AMD EPYC).", "r²SCAN relaxation, 128 runs (164 atoms): 112 to 991 s each on 16 vCPUs (AMD EPYC, Intel Xeon).", "HSE06 single point, 4 runs (164 atoms): 433 to 729 s each on 16 vCPUs (AMD EPYC, Intel Xeon)."]}